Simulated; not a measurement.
{"formula": "Mg2Zn3SeS4", "space_group": "I-4m2", "property": "point defect", "of": {"defect": "Al on Mg's site"}, "method": {"name": "r²SCAN supercell at one k-point, searched from several starting structures in PBEsol, corrected for its size, and set against HSE06's band edges", "program": "VASP 6.6.1, with our DFT code for the band edges and the permittivity, and pydefect 0.10.1 for the correction"}, "notes": ["Charges from +1 to −1 were calculated, in a supercell of 90 atoms whose images lie 11.7 Å apart. There, at one mean-value k-point, away from Γ, VASP relaxed twelve defect structures with PBEsol, and then, with r²SCAN, the best at each charge that the defect held. A relaxation stops, often at its first step in the second functional, once it is predicted to gain under 4 meV more in the first or 8 meV in the second, and that gain is counted. One that runs out of steps may have up to 50 meV left. The size correction (after Kumagai and Oba) uses a static permittivity of 7.5 to 7.9 by axis.", "The remaining notes are on the crystal's structure and ground state.", "The gap in r²SCAN is typically 20 to 30% too narrow, by our tests."], "caution": "Some of these results are doubtful; see the notes after them.", "structure": {"cell": {"a": 3.917, "c": 27.898}, "sites": [["Mg", "4e", 0, 0, 0.1925], ["Zn", "2a", 0, 0, 0], ["Zn", "4e", 0, 0, 0.4066], ["Se", "2c", 0, 0.5, 0.25], ["S", "4f", 0, 0.5, 0.0467], ["S", "4f", 0, 0.5, 0.6403]], "relaxed_in": "r²SCAN", "starting_structure": "a calculated one, made by putting other elements into a structure from the Materials Project or the Crystallography Open Database and relaxing it with the learned potential PET-OMat"}, "values": {"host_band_gap_eV": 3.53, "stable_charges": [1, 0], "transition_levels": [{"charges": "+1/0", "above_valence_band_eV": 3.48, "below_conduction_band_eV": 0.05, "kind": "shallow donor"}], "formation_energy_with_fermi_level_at_valence_band_top_eV": {"+1": -2.2, "0": 1.28, "-1": 5.18}, "formation_energy_with_fermi_level_in_mid_gap_eV": -0.43, "growth_for_these_energies": {"favours_the_defect": "most", "chemical_potentials_from_elements_at_0_K_eV": {"Al": -0.28, "Mg": -1.39}, "in_equilibrium_with": ["the phases into which the crystal would decompose, in its place", "elemental Zn", "solid MgS from the Materials Project", "solid ZnS from the Materials Project", "solid ZnAl₂S₄ from the Materials Project"]}}, "ground_state": {"method": "r²SCAN", "program": "our DFT code", "energy_above_hull_meV_per_atom": 41, "magnetic_order": "none"}, "notes_on_the_results": {"notes": ["Aligned by the mean electrostatic potential, HSE06's valence-band top lies 0.45 eV below r²SCAN's, and its conduction-band bottom 0.12 eV above r²SCAN's, whose gap is 2.96 eV with the supercell's settings. Unless it is said below, a deep level stays put while those edges move, so its depth changes by that edge's shift.", "The level (+1/0) is shallow: no deeper state of its electron was found by a search that began in PBEsol, and a hydrogen-like model with a calculated band mass of 0.23 free-electron masses binds it by roughly 0.051 eV. No negative state was found to be stable in the gap (though the crossing (+1/−1) lies only 0.16 eV inside the conduction band).", "At a charge of +1, it has 2 S at 2.29 Å and 2 Se at 2.40 Å, where Mg had 2 S at 2.44 Å and 2 Se at 2.53 Å.", "At a charge of −1 it or the atoms near it can rearrange, but the best such structure that was found misses being stable by 0.37 eV where it comes nearest: it has 2 S at 2.39 Å, 1 Se at 2.63 Å and 1 Mg at 2.83 Å, where Mg had 2 S at 2.44 Å and 2 Se at 2.53 Å (of which 1 Se is now 3.17 Å away), and lies 1.0 Å off the site.", "These energies put the crystal 41 meV per atom above its competing phases of other formulas, so it is taken as level with them, which narrows the chemical potentials' range or fixes them.", "With the Fermi level less than 2.20 eV above the valence-band top its energy is below zero, so it would form until it had pushed the Fermi level back.", "Only the nearest neighbours are listed, so longer bonds may be left out. HSE06 often makes so wide a gap too narrow, by a few tenths of an eV or, in the widest, by over 2 eV, so levels may lie further from one edge or both than is given, and one just inside the true gap may be missed. The edges' error also passes into the formation energies of charged states, and of those with a shallow or localised carrier."], "on_the_method": {"known_error": "Twenty donors' levels were 0.15 eV from measured ones on average, but the seven deeper than 0.1 eV were 0.4 off and the worst 1.4; formation energies were 0.5 eV off for Schottky and Frenkel pairs, nearly all in halides, and a like calculation of neutral oxygen vacancies was 0.8 eV off."}}, "run_times": {"this_property": ["Our DFT code, r²SCAN single point (10 atoms, 49 k-points): 7 s on 4 vCPUs (AMD EPYC).", "Our DFT code, HSE06 single point with band energies (10 atoms, 49 k-points, bands at 2 k-points): 62 s on 16 vCPUs (AMD EPYC).", "Our DFT code, r²SCAN single point with band energies (10 atoms, 144 k-points, bands at 4 k-points): 10 s on 4 vCPUs (AMD EPYC).", "Our DFT code, r²SCAN DFPT Γ-point phonons, permittivity and Born charges with their ground state (10 atoms, 81 k-points, further k-points of its own for the field's response): 51 s on 4 vCPUs (AMD EPYC 9R45).", "pydefect, finite-size charge corrections, 14 runs: 2 to 7 s each on 4 vCPUs (AMD EPYC), summing to 39 s.", "Its runs, timed or not, include those on the perfect crystal, and any on an element, but not those behind its hull of competing phases."]}}